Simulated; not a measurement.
{"formula": "GeSi", "space_group": "F-43m", "property": "thermal expansion", "method": {"name": "the quasi-harmonic approximation to first order (Grüneisen's relation), by finite displacements in r²SCAN", "program": "The DFT code for the forces and stresses, with our own scripts for the phonons and their sums", "known_error": "In our test of r²SCAN on 31 insulators without moments, mostly simple and all bonded in three dimensions, the mean coefficient near 300 K was typically 9% from the measured one, and nine in ten were within 20%."}, "notes": ["The phonons are frozen waves at 6 special wavevectors, in supercells of up to 12 atoms, with the crystal pulled and pushed by up to 0.8%.", "The modes and the stiffness are kept as at 0 K, so above 300 K a real crystal's coefficient usually rises further than these do.", "The full quasi-harmonic approximation, which lets the crystal soften as it swells and here, as a simplification, takes each frequency as a straight line in the strain, tends to overshoot in insulators.", "In our test, a finer set of wavevectors typically moved the Grüneisen parameter of a group of modes by under 0.1, but by up to 0.4, and its mean frequency by up to 6%.", "The listed modes are at the volume of 0 K, and their Grüneisen parameters are for pressure from all sides. A single mode's is less sure than a group's, above all at a low frequency.", "Left out are defects, melting and other changes of phase, and any anharmonicity beyond the modes' shift with strain.", "A mean coefficient is over the directions, and at one temperature unless a range is named. The bulk moduli are Reuss's bound. Those at 0 and 300 K are the static lattice's at those temperatures' volumes, so they have only the softening that comes from swelling. The modes are grouped by frequency, and their Grüneisen parameters are weighted by heat capacity. Those, the thermal pressures and any compliances are at the volume of 0 K with zero-point motion, and the mean coefficient is the thermal pressure over three times the modulus there.", "Wavevectors q are in the reciprocal axes of the conventional cell."], "structure": {"cell": {"a": 5.545}, "sites": [["Ge", "4a", 0, 0, 0], ["Si", "4c", 0.25, 0.25, 0.25]], "relaxed_in": "r²SCAN", "starting_structure": "a calculated one from the Materials Project"}, "values": {"mean_linear_expansion_at_300_K_1e-6_per_K": 4.5, "mean_linear_expansion_by_temperature_1e-6_per_K": {"100 K": 1.0, "200 K": 3.4, "300 K": 4.5, "400 K": 5.0, "500 K": 5.3, "700 K": 5.5, "1000 K": 5.7, "1300 K": 5.7}, "mean_linear_expansion_from_300_to_1000_K_1e-6_per_K": 5.4, "fully_quasi_harmonic_expansion_at_300_K_1e-6_per_K": 4.6, "mean_gruneisen_parameter_at_300_K": 0.68, "mean_frequency_by_third_of_the_modes_cm-1": {"lowest": 112, "middle": 283, "highest": 394}, "gruneisen_parameter_by_third_of_the_modes": {"lowest": -0.1, "middle": 1.1, "highest": 1.2}, "part_of_mean_expansion_by_third_of_the_modes_1e-6_per_K": {"lowest": -0.3, "middle": 2.5, "highest": 2.3}, "thermal_pressure_at_300_K_MPa_per_K": 1.1, "zero_point_swelling_percent_of_volume": 0.45, "volume_at_300_K_Å3_per_atom": 21.45, "density_at_300_K_g_per_cm3": 3.9, "static_bulk_modulus_GPa": 84, "bulk_modulus_at_0_K_GPa": 83, "bulk_modulus_at_300_K_GPa": 82, "heat_capacity_at_constant_pressure_at_300_K_J_per_K_mol_atoms": 21.5, "specific_heat_at_300_K_J_per_g_K": 0.427, "calculated_wavevectors": [{"at": "q = (1/6, 1/6, 1/6)", "percent_of_zone": 7.4, "modes_as_cm-1_and_gruneisen_parameter": [[56, 0.0], [56, 0.0], [115, 1.2], [405, 1.05], [405, 1.05], [409, 1.0]]}, {"at": "L", "percent_of_zone": 3.7, "modes_as_cm-1_and_gruneisen_parameter": [[84, -1.0], [84, -1.0], [235, 0.95], [390, 1.13], [396, 1.2], [396, 1.2]]}, {"at": "q = (1/2, 1/6, 1/6)", "percent_of_zone": 22.2, "modes_as_cm-1_and_gruneisen_parameter": [[93, -0.3], [112, 0.3], [175, 1.04], [382, 1.21], [386, 1.23], [403, 1.09]]}, {"at": "q = (1/2, 1/2, 1/6)", "percent_of_zone": 22.2, "modes_as_cm-1_and_gruneisen_parameter": [[99, -0.4], [127, 0.2], [205, 0.98], [366, 1.22], [388, 1.23], [401, 1.23]]}, {"at": "q = (5/6, 1/6, 1/6)", "percent_of_zone": 22.2, "modes_as_cm-1_and_gruneisen_parameter": [[110, -0.8], [137, -0.1], [223, 1.07], [364, 1.32], [376, 1.39], [401, 1.18]]}, {"at": "q = (5/6, 1/2, 1/6)", "percent_of_zone": 22.2, "modes_as_cm-1_and_gruneisen_parameter": [[127, -0.1], [152, 0.1], [209, 1.09], [349, 1.24], [377, 1.37], [397, 1.31]]}]}, "ground_state": {"method": "r²SCAN", "program": "dft", "energy_above_hull_meV_per_atom": 13, "magnetic_order": "none"}, "notes_on_the_results": {"notes": ["The wavevectors were chosen by the learned potentials PET-OMAD and PET-MAD, which give 3.9 and 5.3 × 10⁻⁶/K for the mean coefficient at 300 K, on structures that the potentials relaxed and DFT didn't. In our tests such a set typically missed a denser one's mean coefficient by 1%, and one time in ten by 4%.", "Modes with a negative Grüneisen parameter cancel 11% of what the rest adds to the mean coefficient.", "In DFT the crystal has no imaginary mode at the wavevectors that were calculated for these numbers, near the volume that zero-point motion gives it. It is stable throughout the zone in the learned potentials PET-OMAD, PET-MAD and PET-OMat, on structures that the potentials relaxed and DFT didn't.", "A separate calculation of its harmonic spectrum, by frozen waves, found no imaginary mode at its own wavevectors.", "The remaining notes are on the crystal's structure and ground state.", "At its size, the gap in r²SCAN is typically 20 to 40% too narrow, by our tests, and can be under half the real one."]}, "run_times": {"this_property": ["The learned potential PET-OMAD, relaxation, and quasi-harmonic phonons in supercells (2-atom unit cell): 24 s on 4 vCPUs (AMD EPYC).", "The learned potential PET-MAD, relaxation, and quasi-harmonic phonons in supercells (2-atom unit cell): 40 s on 4 vCPUs (AMD EPYC).", "The learned potential PET-OMat, relaxation, and quasi-harmonic phonons in supercells (2-atom unit cell): 33 s on 4 vCPUs (AMD EPYC).", "r²SCAN single point, 10 runs: from 3 s (2 atoms, 11×11×11 k-mesh) to 30 s (4 atoms, 648 k-points) on 4 vCPUs, summing to 1.8 min.", "r²SCAN single point, 34 runs (12 atoms): from 10 s (216 k-points) to 53 s (6×6×6 k-mesh) on 16 vCPUs, summing to 10 min.", "Together these used 3.0 vCPU-hours."]}}